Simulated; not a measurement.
{"formula": "AuSnSb2", "space_group": "Cmmm", "property": "Bader charges", "method": {"name": "r²SCAN+rVV10, with Bader's analysis of the density", "program": "our DFT code", "known_error": "In our tests on over 100 crystals, our DFT code's and VASP's mean charges of an element differed by 0.01 e in the median, and by about 0.3 e at most, in perchlorates, where our DFT code's match a calculation with all the electrons."}, "notes": ["A Bader charge is not an oxidation state: in a salt it's usually smaller, and in an alloy it also counts how the atoms share the space.", "Our own script averages the atoms' charges, and gives any maximum of the density on a bond between two like atoms of a non-metal or metalloid to those atoms.", "Electrons between the atoms, as in an electride, count as an atom's unless the density has a maximum there.", "The values leave out spin–orbit coupling."], "values": {"mean_charges_e": {"Au": -0.65, "Sn": 0.42, "Sb": 0.11}, "mean_basin_volumes_Å3": {"Au": 24.7, "Sn": 24.8, "Sb": 26.1}}, "structure": {"cell": {"a": 5.904, "b": 8.298, "c": 4.148}, "sites": [["Au", "2a", 0, 0, 0], ["Sn", "2b", 0.5, 0, 0], ["Sb", "4j", 0, 0.2243, 0.5]], "relaxed_in": "r²SCAN+rVV10", "starting_structure": "a calculated one from the Alexandria database"}, "ground_state": {"method": "r²SCAN+rVV10", "program": "our DFT code", "energy_above_hull_meV_per_atom": 88, "magnetic_order": "none"}, "notes_on_the_results": {"notes": ["The remaining notes are on the crystal's structure and ground state.", "The crystal's relaxation began in space group P2/m with 4 atoms in the primitive cell, and ended within 0.03 Å of the higher symmetry of space group Cmmm."]}, "run_times": {"this_property": ["Our DFT code, r²SCAN+rVV10 single point with Bader charges (4 atoms, 2,016 k-points): 17 s on 16 vCPUs (AMD EPYC)."]}}